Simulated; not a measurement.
{"formula": "MnNi4", "space_group": "I4/m", "property": "surface energy and work function", "of": {"face": "(1 0 1)", "terminations": ["Mn, with Ni at 0.58 Å beneath it as cut", "Ni, with Ni at 0.62 Å and Ni at 1.21 Å beneath it as cut"]}, "method": {"name": "r²SCAN on a slab", "program": "dft", "known_error": "In our r²SCAN tests on four faces of Fe and Ni, work functions were 0.25 to 1.0 eV too low, and Fe's mean surface energy matched measurement; other magnets' are untested."}, "notes": ["The slab was started in the crystal's magnetic order, and no other was tried at the face.", "The surface stress is rough: in our test on one face of a metal, it went from 0.8 to 1.9 N/m with the mesh and the thickness.", "The moments are sizes, for each element's outermost atoms, however deep those lie. Each is within a sphere whose radius is about 0.4 of its atom's shortest bond, so a change in that bond at the face changes the value by that alone.", "The cut breaks 37.8 Ni–Ni (2.44 to 2.54 Å) and 32.4 Mn–Ni (2.50 to 2.52 Å) bonds per nm², for the two new faces together.", "The slab's two sides differ, so its energy and stress are their means, and any pair of numbers is in the order of the terminations.", "The slab is bare and stoichiometric. A learned potential (PET-OMat) chose its cut and starting positions, from which r²SCAN relaxed it, with its middle held. A reconstruction may have been missed, and no other thickness was tried.", "The remaining notes are on the crystal's structure and ground state.", "r²SCAN can give a metal moments that are too large, or that the real one lacks, and can choose the wrong order."], "values": {"mean_surface_energy_J_per_m2": 2.4, "work_function_eV": [3.77, 4.39], "mean_tensile_surface_stress_averaged_over_directions_N_per_m": 2.3, "outer_atoms_move_out_from_slab_middle_A": [{"Mn": 0.02}, {"Ni": -0.19}], "moment_within_spheres_of_topmost_atoms_μB": [{"Mn": 4.04, "Ni": 0.82}, {"Mn": 3.47, "Ni": 0.99}], "their_moment_within_spheres_in_the_crystal_μB": [{"Mn": 3.56, "Ni": 0.78}, {"Mn": 3.56, "Ni": 0.78}]}, "structure": {"cell": {"a": 5.593, "c": 3.552}, "sites": [["Mn", "2a", 0, 0, 0], ["Ni", "8h", 0.195, 0.4027, 0]], "relaxed_in": "r²SCAN", "starting_structure": "a calculated one from the Alexandria database", "slab": {"atoms": 20, "thickness_A": 12.0, "surface_cell": {"a": 4.34, "b": 4.34, "gamma": 80.3}}}, "ground_state": {"method": "r²SCAN", "program": "dft", "energy_above_hull_meV_per_atom": 54, "magnetic_order": "ferromagnetic"}, "notes_on_the_results": {"notes": ["Another cut of this face gives 2.42 J/m²."]}, "run_times": {"this_property": ["The learned potential PET-OMat, first guess at the structure, which DFT may not use (5 atoms): 10 s on 4 vCPUs (AMD EPYC).", "The learned potential PET-OMat, screening and relaxations of candidate slabs, 3 runs (at most 96 atoms): from 19 s (1 face) to 67 s (15 faces) on 16 vCPUs, summing to 1.9 min.", "r²SCAN relaxation in a fixed cell, 2 runs (spin-polarised, cell with vacuum, 4 steps): 54 s (25 atoms, 54 k-points) and 56 s (15 atoms, 121 k-points) on 16 vCPUs (AMD EPYC).", "r²SCAN single point (25 atoms, 117 k-points, spin-polarised, cell with vacuum): 84 s on 16 vCPUs (AMD EPYC).", "r²SCAN single point, 4 runs (spin-polarised): from 3.6 min (5 atoms, 4,352 k-points) to 7.0 min (15 atoms, 256 k-points, cell with vacuum) on 4 vCPUs (Intel Xeon), summing to 19 min.", "r²SCAN relaxation in a fixed cell, 4 runs (spin-polarised, cell with vacuum): from 82 s (30 atoms, 55 k-points, 4 steps) to 6.9 min (30 atoms, 54 k-points, 5 steps) on 16 vCPUs, summing to 14 min.", "r²SCAN single point, 6 runs (spin-polarised): from 56 s (30 atoms, 112 k-points, cell with vacuum) to 5.4 min (30 atoms, 117 k-points, cell with vacuum) on 16 vCPUs, summing to 16 min.", "r²SCAN single point (20 atoms, 169 k-points, spin-polarised, cell with vacuum): 9 s on one H100 GPU.", "Together these used 11 vCPU-hours and 9 s of an H100.", "These runs were for 6 cuts of its faces together."]}}